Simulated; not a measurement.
{"formula": "VO(H2PO2)2·H2O", "space_group": "C2/c", "property": "electric field gradients and quadrupole couplings", "method": {"name": "r²SCAN+U+rVV10 (U = 1 eV on V)", "program": "dft", "known_error": "In our tests on 74 crystals, none a known magnet or with a U, 83 quadrupole couplings lay typically 10% from the measured ones, but small ones can be far off, and in four salts with nearly degenerate d orbitals Fe's Mössbauer splittings were mostly 1.6 to 3 times too large."}, "notes": ["The gradients are for atoms at rest. Vzz is the tensor's principal value of largest size. A coupling is the size of eQVzz/h, for the isotope's tabulated quadrupole moment Q (Stone, IAEA, INDC(NDS)-0833, 2021). A site's number counts its element's sites in the structure's order.", "The gradients are those of the magnetic state, whose order, uneven filling of the orbitals or slight distortion can give a site a gradient or an asymmetry that the structure's symmetry forbids. Where it makes a site's atoms differ, the largest is given. An NQR line leaves out the hyperfine field of that order, which would split it.", "Our tests had no ²H. Where water or a CH₃, NH₃ or NH₄ group turns, a measured coupling is an average, and can be far smaller.", "The remaining notes are on the crystal's structure and ground state.", "r²SCAN+U+rVV10 can choose the wrong magnetic order, or give one to a crystal that really has none.", "A U can give moments to a compound with one d electron that really has none, as it does the metal SrVO₃, and VO₂, whose ions really pair."], "caution": "The crystal's structure or ground state is in some doubt; see the notes after the results.", "structure": {"cell": {"a": 12.005, "b": 7.858, "c": 7.445, "beta": 122.11}, "sites": [["V", "4e", 0, 0.2421, 0.25], ["H", "8f", 0.0323, 0.1112, 0.8758], ["H", "8f", 0.1831, 0.3538, 0.8484], ["H", "8f", 0.2122, 0.491, 0.6134], ["P", "8f", 0.2312, 0.3339, 0.7142], ["O", "4e", 0, 0.4451, 0.25], ["O", "4e", 0, 0.9595, 0.25], ["O", "8f", 0.1226, 0.2074, 0.143], ["O", "8f", 0.1504, 0.1989, 0.5478]], "relaxed_in": "r²SCAN+U+rVV10 (U = 1 eV on V)", "starting_structure": "a calculated one from the Alexandria database"}, "values": {"sites": {"V": {"Vzz_1e21_V_per_m2": 1.65, "asymmetry": 0.52, "Vzz_axis": "along b (towards a neighbouring O)", "isotope": "51V", "quadrupole_coupling_size_MHz": 2.08, "highest_NQR_line_MHz": 0.433}, "H1": {"Vzz_1e21_V_per_m2": 3.66, "asymmetry": 0.13, "isotope": "2H", "quadrupole_coupling_size_MHz": 0.253, "highest_NQR_line_MHz": 0.198}, "H2": {"Vzz_1e21_V_per_m2": 1.66, "asymmetry": 0.02, "isotope": "2H", "quadrupole_coupling_size_MHz": 0.115, "highest_NQR_line_MHz": 0.087}, "H3": {"Vzz_1e21_V_per_m2": 1.73, "asymmetry": 0.02, "isotope": "2H", "quadrupole_coupling_size_MHz": 0.119, "highest_NQR_line_MHz": 0.09}, "P": {"Vzz_1e21_V_per_m2": -2.93, "asymmetry": 0.52}, "O1": {"Vzz_1e21_V_per_m2": -3.41, "asymmetry": 0.43, "isotope": "17O", "quadrupole_coupling_size_MHz": 2.11, "highest_NQR_line_MHz": 0.612}, "O2": {"Vzz_1e21_V_per_m2": -14.9, "asymmetry": 0.69, "isotope": "17O", "quadrupole_coupling_size_MHz": 9.2, "highest_NQR_line_MHz": 2.56}, "O3": {"Vzz_1e21_V_per_m2": 8.55, "asymmetry": 0.41, "isotope": "17O", "quadrupole_coupling_size_MHz": 5.29, "highest_NQR_line_MHz": 1.54}, "O4": {"Vzz_1e21_V_per_m2": 8.84, "asymmetry": 0.43, "isotope": "17O", "quadrupole_coupling_size_MHz": 5.47, "highest_NQR_line_MHz": 1.59}}}, "ground_state": {"method": "r²SCAN+U+rVV10", "program": "dft", "energy_above_hull_meV_per_atom": 106, "magnetic_order": "ferromagnetic", "kind_of_order_is_decided_in_this_method": false}, "notes_on_the_results": {"notes": ["By Löwdin's projections, V's d orbitals hold 3.22 electrons, and dxy + dx²−y² − (dxz + dyz)/2 − dz² is +0.27, with z along the axis of Vzz. These counts move charge from anions to cations, so they compare only between sites with like neighbours, and to about 0.03 electron. A positive imbalance makes Vzz more positive, but uneven p orbitals, which aren't counted, often outweigh it.", "The remaining notes are on the crystal's structure and ground state.", "The magnetic order is undecided, since the lowest states are too close to rank with confidence.", "The electrons with a U may settle in several states, and this is the lowest that a search found in this cell."]}, "run_times": {"this_property": ["r²SCAN+U+rVV10 single point with electric field gradients (30 atoms, 192 k-points, spin-polarised): 59 s on 16 vCPUs (Intel Xeon).", "r²SCAN+U+rVV10 single point (30 atoms, 192 k-points, spin-polarised): 65 s on 16 vCPUs (Intel Xeon).", "Together these used 33 vCPU-minutes."]}}